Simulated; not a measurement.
{"formula": "SiO2", "space_group": "Cc", "property": "infrared spectrum", "method": {"name": "r²SCAN, from the harmonic vibrations at Γ and the Born charges", "program": "dft", "known_error": "In our tests of r²SCAN on 200 measured infrared and Raman lines of 41 crystals, half of the frequencies were within 1.6% and nine in ten within 7%, soft ones worst, but no intensity was compared with a measurement."}, "notes": ["By symmetry, the optical modes are 16A′ + 17A″, seen in both Raman and infrared spectra.", "Only a few kinds of bond are examined in naming a mode's motion, so it may also stretch others.", "The lines are at their harmonic, transverse frequencies. Stability away from Γ wasn't calculated. Intensities are areas, averaged over directions and for a mole of the formula as it's written. A relative one has the largest as 100. Brackets give the direction of the field that is absorbed. Only the main shares of the kinetic energy are given.", "The remaining notes are on the crystal's structure and ground state.", "The gap in r²SCAN is typically 20 to 30% too narrow, by our tests."], "caution": "The crystal's structure or ground state is in some doubt; see the notes after the results.", "structure": {"cell": {"a": 5.053, "b": 8.613, "c": 8.282, "beta": 91.94}, "sites": [["Si", "4a", 0, 0.1262, 0], ["Si", "4a", 0.0026, 0.2096, 0.6257], ["O", "4a", 0.2995, 0.1562, 0.0661], ["O", "4a", 0.301, 0.2705, 0.6041], ["O", "4a", 0.4402, 0.4433, 0.0183], ["O", "4a", 0.4624, 0.328, 0.313]], "relaxed_in": "r²SCAN", "starting_structure": "a calculated one from the Materials Project"}, "values": {"infrared_active_lines": 33, "strongest_line_cm-1": 1105, "its_intensity_km_per_mol": 460, "total_intensity_km_per_mol": 2491, "highest_polar_longitudinal_frequency_cm-1": 1277, "lines": [{"frequency_cm-1": 44, "symmetry": "A″ (∥ b)", "relative_intensity": 0, "raman_active": true, "kinetic_energy": "O 75%, Si 25%"}, {"frequency_cm-1": 66, "symmetry": "A′ (⊥ b)", "relative_intensity": 0, "raman_active": true, "kinetic_energy": "O 72%, Si 28%"}, {"frequency_cm-1": 77, "symmetry": "A″ (∥ b)", "relative_intensity": 0, "raman_active": true, "kinetic_energy": "O 86%"}, {"frequency_cm-1": 118, "symmetry": "A′ (⊥ b)", "relative_intensity": 0, "raman_active": true, "kinetic_energy": "O 96%"}, {"frequency_cm-1": 218, "symmetry": "A″ (∥ b)", "relative_intensity": 0, "raman_active": true, "kinetic_energy": "O 88%"}, {"frequency_cm-1": 236, "symmetry": "A′ (⊥ b)", "relative_intensity": 0, "raman_active": true, "kinetic_energy": "O 83%, Si 17%"}, {"frequency_cm-1": 277, "symmetry": "A″ (∥ b)", "relative_intensity": 0, "raman_active": true, "kinetic_energy": "O 88%"}, {"frequency_cm-1": 295, "symmetry": "A′ (⊥ b)", "relative_intensity": 2, "raman_active": true, "kinetic_energy": "O 95%"}, {"frequency_cm-1": 317, "symmetry": "A″ (∥ b)", "relative_intensity": 0, "raman_active": true, "kinetic_energy": "O 87%"}, {"frequency_cm-1": 350, "symmetry": "A″ (∥ b)", "relative_intensity": 0, "raman_active": true, "kinetic_energy": "O 86%"}, {"frequency_cm-1": 359, "symmetry": "A′ (⊥ b)", "relative_intensity": 0, "raman_active": true, "kinetic_energy": "O 97%"}, {"frequency_cm-1": 395, "symmetry": "A′ (⊥ b)", "relative_intensity": 1, "raman_active": true, "kinetic_energy": "O 89%"}, {"frequency_cm-1": 406, "symmetry": "A″ (∥ b)", "relative_intensity": 2, "raman_active": true, "kinetic_energy": "O 82%, Si 18%"}, {"frequency_cm-1": 441, "symmetry": "A′ (⊥ b)", "relative_intensity": 35, "raman_active": true, "kinetic_energy": "O 71%, Si 29%"}, {"frequency_cm-1": 442, "symmetry": "A″ (∥ b)", "relative_intensity": 12, "raman_active": true, "kinetic_energy": "O 67%, Si 33%"}, {"frequency_cm-1": 457, "symmetry": "A′ (⊥ b)", "relative_intensity": 9, "raman_active": true, "kinetic_energy": "O 64%, Si 36%"}, {"frequency_cm-1": 459, "symmetry": "A″ (∥ b)", "relative_intensity": 10, "raman_active": true, "kinetic_energy": "O 61%, Si 39%"}, {"frequency_cm-1": 470, "symmetry": "A′ (⊥ b)", "relative_intensity": 29, "raman_active": true, "kinetic_energy": "O 63%, Si 37%"}, {"frequency_cm-1": 499, "symmetry": "A″ (∥ b)", "relative_intensity": 14, "raman_active": true, "kinetic_energy": "O 54%, Si 46%"}, {"frequency_cm-1": 704, "symmetry": "A″ (∥ b)", "relative_intensity": 0, "raman_active": true, "kinetic_energy": "Si 76%, O 24%"}, {"frequency_cm-1": 760, "symmetry": "A′ (⊥ b)", "relative_intensity": 0, "raman_active": true, "kinetic_energy": "Si 95%"}, {"frequency_cm-1": 781, "symmetry": "A″ (∥ b)", "relative_intensity": 5, "raman_active": true, "kinetic_energy": "Si 85%"}, {"frequency_cm-1": 782, "symmetry": "A′ (⊥ b)", "relative_intensity": 4, "raman_active": true, "kinetic_energy": "Si 86%", "motion": "stretches Si–O"}, {"frequency_cm-1": 784, "symmetry": "A′ (⊥ b)", "relative_intensity": 12, "raman_active": true, "kinetic_energy": "Si 86%", "motion": "stretches Si–O"}, {"frequency_cm-1": 803, "symmetry": "A″ (∥ b)", "relative_intensity": 1, "raman_active": true, "kinetic_energy": "Si 80%, O 20%", "motion": "stretches Si–O"}, {"frequency_cm-1": 1080, "symmetry": "A′ (⊥ b)", "relative_intensity": 63, "raman_active": true, "kinetic_energy": "O 77%, Si 23%", "motion": "stretches Si–O"}, {"frequency_cm-1": 1081, "symmetry": "A″ (∥ b)", "relative_intensity": 53, "raman_active": true, "kinetic_energy": "O 77%, Si 23%", "motion": "stretches Si–O"}, {"frequency_cm-1": 1091, "symmetry": "A′ (⊥ b)", "relative_intensity": 71, "raman_active": true, "kinetic_energy": "O 77%, Si 23%", "motion": "stretches Si–O"}, {"frequency_cm-1": 1091, "symmetry": "A″ (∥ b)", "relative_intensity": 75, "raman_active": true, "kinetic_energy": "O 77%, Si 23%", "motion": "stretches Si–O"}, {"frequency_cm-1": 1105, "symmetry": "A′ (⊥ b)", "relative_intensity": 100, "raman_active": true, "kinetic_energy": "O 82%, Si 18%", "motion": "stretches Si–O"}, {"frequency_cm-1": 1163, "symmetry": "A′ (⊥ b)", "relative_intensity": 37, "raman_active": true, "kinetic_energy": "O 95%", "motion": "stretches Si–O"}, {"frequency_cm-1": 1184, "symmetry": "A″ (∥ b)", "relative_intensity": 0, "raman_active": true, "kinetic_energy": "O 83%, Si 17%", "motion": "stretches Si–O"}, {"frequency_cm-1": 1251, "symmetry": "A″ (∥ b)", "relative_intensity": 4, "raman_active": true, "kinetic_energy": "O 78%, Si 22%", "motion": "stretches Si–O"}]}, "ground_state": {"method": "r²SCAN", "program": "dft", "energy_above_hull_meV_per_atom": 8, "magnetic_order": "none"}, "notes_on_the_results": {"notes": ["The Born charges, as means over directions and each element's atoms, are 3.36 for Si and −1.68 for O. A line's dipole needn't follow from the mean Born charges, since their principal values run from −3.08 to −1.03 for O.", "The remaining notes are on the crystal's structure and ground state.", "The crystal lies 8 meV per atom above another structure of this formula, a measured one (COD 9005017) in space group P3_221."]}, "run_times": {"this_property": ["r²SCAN DFPT Γ-point phonons, permittivity and Born charges with their ground state (12 atoms, 48 k-points, further k-points of its own for the field's response): 19 s on 16 vCPUs (AMD EPYC)."]}}